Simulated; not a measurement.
{"formula": "Hf2FeCo", "space_group": "Fm-3m", "property": "magnetic ground state among collinear orders", "method": {"name": "r²SCAN", "program": "dft", "known_error": "On metals of V to Ni other than oxides and halides in our tests, it told rightly whether a magnet has a net moment or is an antiferromagnet in 82 of 96, made strong magnets' net moments 14% too large on average, and gave moments to 13 of 22 that have no magnetic order. Its competing phases and elements may have used any of our builds. Put on one zero, their energies agreed within 0.13 meV per atom in nine of ten, but about one magnetic run in fifty ended in another state."}, "notes": ["The moments are spins alone, and a site's is that within a sphere whose radius is about 0.4 of its atom's shortest bond.", "The values with spin–orbit coupling rest on a further run, with no atom moved and the spins started along c. All the others leave it out.", "The polarisation is averaged over about 0.1 eV.", "Moments that are too large can reverse the polarisation's sign, as they do in iron.", "r²SCAN puts the magnetic metals Cr, Fe and Co too low in energy beside many of their compounds, so one that has been made can seem unstable, most of all where that element is among its competing phases.", "In our tests r²SCAN made most magnetic metals' net moments too large, a few by over half. A weak moment can be several times too large, and even a large one may not be real."], "caution": "Some of these results are doubtful; see the notes after them.", "structure": {"cell": {"a": 6.307}, "sites": [["Hf", "8c", 0.25, 0.25, 0.25], ["Fe", "4a", 0, 0, 0], ["Co", "4b", 0.5, 0.5, 0.5]], "relaxed_in": "r²SCAN", "starting_structure": "a calculated one from the Alexandria database"}, "values": {"magnetic_order": "ferromagnetic", "kind_of_order_is_decided_in_this_method": true, "net_moment_μB_per_formula_unit": 1.18, "magnetisation_T": 0.22, "site_moments_μB": {"Hf": -0.28, "Fe": 1.2, "Co": 1.26}, "spin_polarisation_at_fermi_level_percent": 49, "with_spin_orbit": {"sizes_of_spin_moments_μB": {"Hf": 0.27, "Fe": 1.2, "Co": 1.26}, "net_spin_moment_μB_per_formula_unit": 1.18}, "without_it_on_the_same_k_points": {"sizes_of_spin_moments_μB": {"Hf": 0.28, "Fe": 1.19, "Co": 1.26}, "net_spin_moment_μB_per_formula_unit": 1.16}, "list_of_orders": [{"order": "parallel spins", "energy_meV_per_magnetic_atom": 0}, {"order": "spins opposed in 1/6 of the Co–Fe pairs at 3.15 Å and 1/3 of the Fe–Fe pairs at 4.46 Å", "energy_meV_per_magnetic_atom": 44}, {"order": "spins opposed in 1/3 of the Co–Fe pairs at 3.15 Å and 2/3 of the Fe–Fe pairs at 4.46 Å", "energy_meV_per_magnetic_atom": 48}]}, "ground_state": {"method": "r²SCAN", "program": "dft", "energy_above_hull_meV_per_atom": 24}, "notes_on_the_results": {"notes": ["By their coarse meshes of k-points, the list's energies can be several meV off.", "The opposed moments on Hf are too small to count in the order's name, and over 0.5 μB they would make it ferrimagnetic.", "This is the lowest state found from 14 collinear starts. The list's distances and energies, per Fe or Co atom, are from rougher runs with fewer k-points, on the structure relaxed from parallel spins. With the two compared states relaxed and with the full k-points, the best other state (spins opposed in 1/3 of the Co–Fe pairs at 3.15 Å and 2/3 of Fe–Fe at 4.46 Å) lies 42 meV per Fe or Co atom higher. The list leaves out further states, from +94 up."]}}